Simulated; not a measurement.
{"material": "amorphous SiO₂/largely crystalline HfO₂ with an oxide layer of Ga", "family": "dipole layers between amorphous silica and largely crystalline hafnia", "design": {"dopant": "Ga", "codopant": null, "share": 50}, "added_cations_1e14_per_cm2": {"Ga": 7.26}, "method": "Learned potentials made this structure. NEP89 quenched the two films, and PET-MAD relaxed them, and then, with every mass set to 25 u, melted the middle of the stack at 5000 K, held it at 3200 K for 4.5 ps, cooled it to 1400 K in 9 ps and then to 100 K, and relaxed it. r²SCAN at 500 eV (PAW, Γ point, dipole correction) then relaxed it for up to 12 steps, towards 0.12 eV/Å. Atoms tagged 0 stayed where the potentials put them, and those tagged 2 moved as one body. The undoped stacks' and crystalline oxides' values were calculated beforehand in the DFT code, with the same PAW files. A threshold shift is the vacuum step of a blank, which is the same stack with a layer of HfO₂, less this stack's.", "check_against_measurements": "This method missed its check: for six elements, differences between mean shifts were 0.32 V off, where 0.25 was allowed and predicting no change gives 0.44. That supports a large change's direction, and not its size. The other quantities are unchecked. No measured shift was compared for Ga.", "limits": "There is no silicon channel, gate metal or fixed charge, and the layer was put at the interface by hand. The potentials have no explicit long-range electrostatics. PET-MAD's energies favour large dipoles more than r²SCAN's do, so it probably exaggerates differences between layers. The slab's free faces can set its gap. The melt's height is fixed by an assumed volume for each oxide, which the added thickness mostly repeats.", "note": "This is one small glass. Its step scatters from glass to glass by 0.6 to 1.2 V, depending on the layer, so only the mean of many is a prediction. A state's shares are as the DFT code divides it among the atoms, and another division would give other shares.", "zero_of_the_shifts": "The blank only adds HfO₂ to HfO₂, which should shift nothing, yet its vacuum step lies 0.26 ± 0.05 V from that of the stack with no layer, for an unknown cause. So the zero of these shifts is unsure by about that much, and those from the blank were mostly more negative than the measured ones.", "threshold_shift_of_all_cells_V": {"mean": 0.137, "standard_error": 0.067, "cells": 128, "mean_from_the_stack_with_no_layer": 0.402}, "r2SCAN": {"vacuum_step_hafnia_less_silica_eV": -1.26, "slab_gap_eV": 3.335, "highest_filled_state_shares": {"O": 0.94, "Si": 0.0, "Hf": 0.03, "Ga": 0.02}, "lowest_empty_state_shares": {"O": 0.55, "Si": 0.05, "Hf": 0.03, "Ga": 0.38}, "threshold_shift_V": -0.202, "largest_force_left_eV_per_angstrom": 0.119, "dopants": {"Ga": {"effective_coordination_number": 3.85, "oxygen_bond_angstrom": 1.841, "share_of_its_oxygens_on_Si": 0.3, "share_of_its_oxygens_on_Hf": 0.67}}, "Si_O_Si_bridges": 43, "oxygens_on_one_Si": 10, "O_O_bonds": 0}, "structure_from_the_learned_potentials": {"cell_angstrom": [10.5, 10.5, 29.0], "elements": "O Si O O O O O O O O O O O Si Si Si O O Si Si O O O O Si Si O Si Si O Si O Si O O O O Si O Si Si O O O Si O O O O O Si O O O O O O O Si O Si O Si O O Si Si Si Si O O O Hf O O Hf Hf O O O O O O O O O O O O Hf O O O Hf O Hf O O O O O O Hf O Hf O O Hf Hf Hf O O Hf O O O Hf Hf O O O O Hf O Hf Hf O Hf O Hf O Hf O O Hf Hf O O O Hf O O O Hf O O O Ga Ga Ga Ga O O O O Ga O O Ga O Ga O O Ga", "tags": "01100111000100001100110111110001100100111000001010010110000111100011001111121122222111212221111211212221112211212222112211212122112221122211121211111111111111111111", "positions_angstrom": [[9.02, 7.674, 6.284], [8.241, 7.033, 13.779], [0.529, 6.524, 10.576], [6.569, 7.898, 8.894], [5.704, 0.952, 7.935], [0.085, 8.764, 11.906], [5.813, 1.992, 12.606], [2.632, 1.895, 9.546], [7.184, 9.766, 6.346], [5.627, 4.313, 5.718], [6.888, 3.154, 7.602], [2.123, 4.528, 9.543], [9.786, 10.264, 6.243], [10.114, 6.482, 6.622], [3.222, 9.884, 6.564], [6.782, 3.162, 5.974], [8.632, 8.448, 14.449], [7.927, 5.879, 14.866], [4.653, 4.762, 6.983], [9.652, 3.538, 6.258], [5.77, 6.034, 10.646], [0.917, 0.435, 12.911], [3.261, 10.345, 8.116], [5.714, 2.488, 10.016], [5.587, 6.881, 12.027], [1.956, 6.125, 9.927], [1.729, 10.022, 10.416], [6.202, 0.773, 13.615], [9.175, 4.836, 8.88], [6.327, 1.685, 5.484], [5.993, 0.391, 6.411], [7.45, 9.911, 10.622], [1.383, 9.734, 11.964], [0.166, 2.249, 6.117], [3.303, 5.57, 6.559], [9.657, 3.509, 12.932], [5.41, 5.811, 7.949], [2.508, 6.942, 6.976], [2.796, 9.151, 12.527], [4.845, 2.01, 11.295], [7.831, 8.706, 9.602], [2.224, 7.022, 8.568], [3.272, 8.268, 6.483], [9.987, 6.098, 8.214], [8.67, 9.215, 6.774], [1.891, 0.118, 5.942], [8.689, 7.648, 10.48], [4.352, 3.371, 7.82], [2.946, 10.329, 15.185], [10.084, 5.055, 5.811], [0.534, 0.724, 6.646], [9.361, 1.696, 10.98], [1.067, 7.062, 6.264], [1.138, 3.038, 11.451], [4.72, 6.103, 13.17], [8.748, 9.251, 8.396], [8.274, 3.358, 5.402], [9.363, 3.619, 7.841], [5.638, 2.512, 8.408], [3.683, 3.179, 11.464], [4.302, 9.589, 12.09], [2.918, 6.283, 11.212], [9.999, 3.116, 11.41], [4.597, 10.316, 5.844], [0.81, 0.624, 8.275], [6.348, 6.304, 9.149], [2.375, 3.194, 10.436], [9.95, 7.339, 11.429], [2.168, 0.381, 9.165], [7.698, 5.417, 9.144], [4.97, 8.286, 11.454], [9.619, 4.239, 10.315], [4.428, 0.431, 16.298], [7.193, 0.97, 19.793], [7.158, 8.967, 19.73], [2.007, 0.893, 23.165], [2.126, 10.177, 19.432], [0.958, 2.191, 15.177], [3.756, 7.292, 23.597], [3.756, 10.099, 23.538], [7.255, 10.101, 23.545], [7.258, 2.042, 23.596], [3.756, 4.849, 23.543], [9.392, 1.621, 18.8], [7.487, 3.663, 19.97], [0.864, 7.058, 16.249], [8.996, 4.896, 21.589], [9.103, 9.193, 17.835], [9.005, 7.617, 21.781], [9.006, 0.895, 23.168], [5.505, 10.144, 21.584], [5.724, 1.269, 17.881], [3.705, 1.063, 19.578], [5.41, 10.453, 19.456], [0.23, 9.262, 19.91], [2.007, 6.144, 23.17], [0.328, 6.346, 19.242], [3.566, 6.276, 19.499], [8.995, 10.145, 21.583], [5.64, 3.792, 18.153], [7.254, 4.852, 23.551], [5.505, 4.896, 21.588], [5.508, 0.894, 23.169], [3.871, 8.993, 20.03], [5.447, 5.298, 19.436], [8.371, 1.426, 16.559], [3.756, 2.04, 23.595], [0.257, 3.48, 22.07], [10.39, 1.651, 16.941], [1.933, 4.974, 19.429], [2.004, 4.891, 21.587], [7.304, 6.208, 19.582], [3.758, 8.73, 22.066], [2.007, 2.365, 21.778], [5.506, 7.617, 21.784], [2.004, 10.14, 21.582], [0.221, 7.85, 17.912], [9.014, 5.053, 19.432], [0.254, 10.099, 23.535], [0.257, 7.292, 23.595], [3.474, 2.033, 16.828], [2.116, 8.513, 18.204], [0.257, 8.729, 22.065], [1.953, 4.897, 14.123], [7.256, 3.485, 22.072], [8.917, 10.357, 19.528], [7.258, 7.293, 23.598], [3.757, 3.481, 22.069], [0.234, 3.871, 19.934], [7.38, 2.412, 18.307], [0.258, 2.04, 23.594], [9.005, 6.146, 23.173], [5.509, 2.367, 21.783], [8.886, 6.599, 17.572], [7.274, 7.79, 18.059], [5.507, 6.145, 23.173], [9.006, 2.369, 21.781], [0.255, 4.85, 23.54], [6.9, 9.029, 16.539], [8.261, 10.054, 15.593], [3.658, 3.75, 19.859], [2.006, 7.614, 21.78], [1.23, 0.752, 18.064], [7.256, 8.734, 22.069], [10.337, 10.445, 15.761], [6.97, 7.218, 12.782], [10.395, 4.44, 15.705], [3.073, 5.55, 12.841], [0.47, 3.612, 14.135], [1.344, 0.412, 14.689], [1.492, 5.397, 16.015], [4.28, 0.469, 11.173], [6.091, 0.963, 15.188], [4.559, 9.517, 17.756], [5.445, 6.904, 18.004], [3.861, 7.848, 18.485], [2.169, 4.652, 17.498], [9.474, 6.576, 12.767], [4.129, 2.597, 18.406], [5.25, 9.997, 13.33], [8.846, 5.25, 16.252], [8.594, 4.033, 17.648], [7.811, 0.423, 13.43], [8.468, 0.382, 11.711]]}, "structure_after_r2SCAN": {"cell_angstrom": [10.5, 10.5, 29.0], "elements": "O Si O O O O O O O O O O O Si Si Si O O Si Si O O O O Si Si O Si Si O Si O Si O O O O Si O Si Si O O O Si O O O O O Si O O O O O O O Si O Si O Si O O Si Si Si Si O O O Hf O O Hf Hf O O O O O O O O O O O O Hf O O O Hf O Hf O O O O O O Hf O Hf O O Hf Hf Hf O O Hf O O O Hf Hf O O O O Hf O Hf Hf O Hf O Hf O Hf O O Hf Hf O O O Hf O O O Hf O O O Ga Ga Ga Ga O O O O Ga O O Ga O Ga O O Ga", "tags": "01100111000100001100110111110001100100111000001010010110000111100011001111121122222111212221111211212221112211212222112211212122112221122211121211111111111111111111", "positions_angstrom": [[9.02, 7.674, 6.284], [8.256, 7.331, 13.765], [0.561, 6.537, 10.64], [6.569, 7.898, 8.894], [5.704, 0.952, 7.935], [0.14, 8.829, 11.902], [5.818, 2.159, 12.572], [2.582, 1.908, 9.564], [7.184, 9.766, 6.346], [5.627, 4.313, 5.718], [6.888, 3.154, 7.602], [2.093, 4.553, 9.54], [9.786, 10.264, 6.243], [10.114, 6.482, 6.622], [3.222, 9.884, 6.564], [6.782, 3.162, 5.974], [8.699, 8.749, 14.394], [7.869, 6.234, 14.884], [4.653, 4.762, 6.983], [9.652, 3.538, 6.258], [5.815, 6.124, 10.676], [0.94, 0.554, 12.827], [3.261, 10.345, 8.116], [5.734, 2.532, 10.003], [5.647, 7.058, 12.002], [1.959, 6.148, 9.924], [1.803, 9.977, 10.403], [6.238, 0.961, 13.575], [9.175, 4.836, 8.88], [6.327, 1.685, 5.484], [5.993, 0.391, 6.411], [7.484, 9.936, 10.612], [1.434, 9.8, 11.97], [0.166, 2.249, 6.117], [3.303, 5.57, 6.559], [9.637, 3.691, 12.918], [5.41, 5.811, 7.949], [2.508, 6.942, 6.976], [2.844, 9.255, 12.591], [4.841, 2.117, 11.283], [7.835, 8.71, 9.603], [2.224, 7.022, 8.568], [3.272, 8.268, 6.483], [9.987, 6.098, 8.214], [8.67, 9.215, 6.774], [1.891, 0.118, 5.942], [8.739, 7.678, 10.462], [4.352, 3.371, 7.82], [3.045, 10.84, 15.056], [10.084, 5.055, 5.811], [0.534, 0.724, 6.646], [9.344, 1.79, 10.996], [1.067, 7.062, 6.264], [1.136, 3.103, 11.486], [4.781, 6.323, 13.169], [8.748, 9.251, 8.396], [8.274, 3.358, 5.402], [9.363, 3.619, 7.841], [5.638, 2.512, 8.408], [3.679, 3.264, 11.419], [4.339, 9.717, 12.115], [3.004, 6.371, 11.126], [10.0, 3.196, 11.435], [4.597, 10.316, 5.844], [0.81, 0.624, 8.275], [6.348, 6.304, 9.149], [2.35, 3.226, 10.44], [9.985, 7.41, 11.442], [2.168, 0.381, 9.165], [7.698, 5.417, 9.144], [4.986, 8.434, 11.416], [9.647, 4.29, 10.308], [4.463, 0.958, 16.237], [7.288, 1.494, 19.713], [7.254, 9.499, 19.652], [2.106, 1.469, 23.085], [2.217, 10.701, 19.347], [0.979, 2.557, 15.04], [3.855, 7.868, 23.516], [3.855, 10.675, 23.457], [7.354, 10.677, 23.465], [7.357, 2.618, 23.515], [3.856, 5.425, 23.462], [9.489, 2.091, 18.687], [7.588, 4.184, 19.889], [0.964, 7.515, 16.139], [9.096, 5.472, 21.509], [9.17, 9.661, 17.745], [9.104, 8.193, 21.701], [9.105, 1.471, 23.087], [5.604, 10.72, 21.503], [5.803, 1.797, 17.793], [3.788, 1.607, 19.48], [5.496, 10.996, 19.377], [0.324, 9.814, 19.823], [2.106, 6.72, 23.089], [0.438, 6.886, 19.139], [3.649, 6.819, 19.422], [9.094, 10.72, 21.503], [5.748, 4.328, 18.067], [7.353, 5.428, 23.47], [5.604, 5.472, 21.508], [5.607, 1.47, 23.088], [3.968, 9.533, 19.944], [5.533, 5.822, 19.359], [8.441, 1.805, 16.469], [3.855, 2.616, 23.515], [0.356, 4.056, 21.989], [10.456, 2.041, 16.817], [2.029, 5.526, 19.35], [2.103, 5.467, 21.506], [7.406, 6.718, 19.51], [3.857, 9.305, 21.986], [2.106, 2.941, 21.697], [5.606, 8.193, 21.703], [2.103, 10.716, 21.502], [0.329, 8.353, 17.775], [9.123, 5.552, 19.355], [0.353, 10.675, 23.454], [0.356, 7.868, 23.515], [3.566, 2.604, 16.726], [2.204, 9.019, 18.118], [0.356, 9.305, 21.985], [1.967, 5.252, 14.056], [7.356, 4.061, 21.992], [8.999, 10.852, 19.445], [7.357, 7.869, 23.517], [3.856, 4.056, 21.989], [0.334, 4.412, 19.858], [7.473, 2.907, 18.226], [0.357, 2.616, 23.514], [9.104, 6.722, 23.092], [5.608, 2.943, 21.703], [8.995, 7.061, 17.495], [7.386, 8.259, 18.021], [5.607, 6.721, 23.093], [9.106, 2.944, 21.701], [0.354, 5.426, 23.46], [6.964, 9.397, 16.451], [8.338, 10.402, 15.542], [3.769, 4.302, 19.775], [2.106, 8.19, 21.699], [1.343, 1.238, 17.948], [7.355, 9.31, 21.989], [10.438, 10.788, 15.703], [7.018, 7.487, 12.725], [10.443, 4.879, 15.622], [3.131, 5.829, 12.811], [0.466, 4.009, 14.064], [1.392, 0.774, 14.579], [1.544, 5.832, 15.92], [4.272, 0.582, 11.191], [6.155, 1.264, 15.124], [4.637, 10.042, 17.674], [5.537, 7.425, 17.958], [3.957, 8.378, 18.394], [2.251, 5.168, 17.424], [9.482, 6.732, 12.818], [4.218, 3.153, 18.309], [5.33, 10.149, 13.317], [8.901, 5.685, 16.21], [8.714, 4.485, 17.595], [7.843, 0.62, 13.383], [8.498, 0.424, 11.681]]}, "run_times": ["melt and quench of 2 cells with the learned potential PET-MAD, 64 runs (164 atoms): 2,658 to 6,344 s each on 4 vCPUs (AMD EPYC, Intel Xeon).", "r²SCAN relaxation, 128 runs (164 atoms): 89 to 1,094 s each on 16 vCPUs (AMD EPYC, Intel Xeon).", "HSE06 single point, 4 runs (164 atoms): 358 to 728 s each on 16 vCPUs (AMD EPYC, Intel Xeon)."]}